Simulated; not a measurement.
{"formula": "Y2O3", "space_group": "C2/m", "property": "point defect", "of": {"defect": "Zr on Y's site", "site": ["Y", "4i", 0.4671, 0, 0.1866]}, "method": {"name": "r²SCAN supercell at one k-point, searched from several starting structures in PBEsol, corrected for its size, and set against HSE06's band edges", "program": "VASP 6.6.1, with our DFT code for the band edges and the permittivity, and pydefect 0.10.1 for the correction", "known_error": "Twenty donors' levels were 0.15 eV from measured ones on average, but the seven deeper than 0.1 eV were 0.4 off and the worst 1.4; formation energies were 0.5 eV off for Schottky and Frenkel pairs, nearly all in halides, and a like calculation of neutral oxygen vacancies was 0.8 eV off."}, "notes": ["Where Zr has a partly filled d or f shell, its levels are less sure, since r²SCAN misplaces such a shell.", "The remaining notes are on the crystal's structure and ground state.", "A real form can lie above another if it is made at high pressure or temperature. DFT can also misrank two forms, as r²SCAN puts rutile above anatase, and hcp Co above bcc.", "The gap in r²SCAN is typically 20 to 30% too narrow, by our tests."], "caution": "Some of these results are doubtful; see the notes after them.", "values": {"host_band_gap_eV": 5.61, "stable_charges": [1, 0], "further_charges_may_be_stable": true, "transition_levels": [{"charges": "+1/0", "above_valence_band_eV": 4.61, "below_conduction_band_eV": 0.99, "kind": "electron localised at the defect"}], "formation_energy_with_fermi_level_at_valence_band_top_eV": {"+1": -4.1, "0": 0.52, "-1": 6.28}, "formation_energy_with_fermi_level_in_mid_gap_eV": -1.29, "growth_for_these_energies": {"favours_the_defect": "most", "chemical_potentials_from_elements_at_0_K_eV": {"Zr": -0.12, "Y": -1.02}, "in_equilibrium_with": ["solid Zr₃O from the Materials Project", "solid Y₄Zr₃O₁₂ from the Materials Project"]}, "unpaired_electrons": {"+1": 0, "0": 1}, "capture_of_a_carrier": {"charge_before": 0, "captures": "hole", "zero_phonon_line_eV": 4.61, "relaxation_energy_eV": 1.13, "mean_phonon_energy_meV": 61, "huang_rhys_factor": 18.5, "classical_barrier_to_nonradiative_capture_eV": 2.69, "emission_peak_if_radiative_eV": 3.48, "emission_width_at_300_K_eV": 0.68}}, "structure": {"cell": {"a": 13.947, "b": 3.489, "c": 8.613, "beta": 100.2}, "sites": [["Y", "4i", 0.1353, 0, 0.4875], ["Y", "4i", 0.1906, 0, 0.137], ["Y", "4i", 0.4671, 0, 0.1866], ["O", "2a", 0, 0, 0], ["O", "4i", 0.0291, 0, 0.6569], ["O", "4i", 0.2934, 0, 0.3767], ["O", "4i", 0.3254, 0, 0.0302], ["O", "4i", 0.3724, 0, 0.7177]], "relaxed_in": "r²SCAN", "starting_structure": "a calculated one from the Materials Project"}, "ground_state": {"method": "r²SCAN", "program": "our DFT code", "energy_above_hull_meV_per_atom": 34, "magnetic_order": "none"}, "notes_on_the_results": {"notes": ["Charges from +1 to −1 were calculated, in a supercell of 75 atoms whose images lie 10.2 Å apart. There, at one mean-value k-point, away from Γ, VASP relaxed eleven defect structures with PBEsol, and then, with r²SCAN, the best at each charge that the defect held. A relaxation stops, often at its first step in the second functional, once it is predicted to gain under 4 meV more in the first or 8 meV in the second, and that gain is counted. One that runs out of steps may have up to 50 meV left. The size correction (after Kumagai and Oba) uses a static permittivity of 17 to 26 by axis. Of three sites it is on the one that is lowest at a charge of +1, by 0.26 and 0.35 eV in PBEsol. Its other charges were started only there, and on another site its levels may differ.", "Aligned by the mean electrostatic potential, HSE06's valence-band top lies 0.74 eV below r²SCAN's, and its conduction-band bottom 0.27 eV above r²SCAN's, whose gap is 4.59 eV with the supercell's settings. Unless it is said below, a deep level stays put while those edges move, so its depth changes by that edge's shift.", "At the level (+1/0) the electron is localised on a single Zr (one with 6 O neighbours). Its energy is taken from the orbital that it fills, in the distorted cell with that orbital empty, since r²SCAN would spread it out, and moves with the conduction-band bottom from r²SCAN to HSE06. It isn't known whether the defect can turn negative, since no starting structure put a second electron into the first one's distortion.", "At a charge of +1, it has 6 O at 2.06 to 2.30 Å, where Y had 6 O at 2.19 to 2.47 Å. At a charge of 0 the defect has the localised electron. 67% of its orbital is on one Zr, with 9% on one Y nearby. The Zr's 6 bonds to O, of 2.06 to 2.30 Å, lengthen by between 0.00 and 0.12 Å.", "At a charge of 0 the defect can capture a hole from the valence-band top, which frees 4.61 eV. The atoms then move, by 2.1 amu^½ Å in mass-weighted distance, and give 1.13 eV to phonons, so the emission peaks at 3.48 eV. Of that relaxation, 0.39 eV is the correction for the cell's size, mostly for the ions' polarisation beyond it. The motion and its forces are only those within the cell. By the forces that set off that motion, the phonons' mean energy is 61 meV, and so the Huang–Rhys factor is 19. That makes the band 0.62 eV wide at half its height in the cold, and 0.68 eV at 300 K. The two states' parabolas cross 2.7 eV up, which is the classical barrier to capture without light. Any error in HSE06's gap passes into these energies. Stiff modes rule the phonons' mean energy, so the Huang–Rhys factor is a lower bound. The hole is taken from its band's edge, though by this method it first traps itself in this crystal, by 0.52 eV, which would lower the zero-phonon line by as much. In our tests in GaN, this method's emission peaks were 0.15 to 0.9 eV too low.", "Whether the perfect crystal traps an electron as deeply isn't known.", "O₂ is taken as no richer than at 1000 K and 1 bar, and all else is at 0 K. With the Fermi level less than 4.10 eV above the valence-band top its energy is below zero, so it would form until it had pushed the Fermi level back.", "Only the nearest neighbours are listed, so longer bonds may be left out. HSE06 often makes so wide a gap too narrow, by a few tenths of an eV or, in the widest, by over 2 eV, so levels may lie further from one edge or both than is given, and one just inside the true gap may be missed. The edges' error also passes into the formation energies of charged states, and of those with a shallow or localised carrier.", "The remaining notes are on the crystal's structure and ground state.", "The crystal lies 34 meV per atom above another structure of this formula, a measured one (COD 1513300) in space group Ia-3."]}, "run_times": {"this_property": ["Our DFT code, r²SCAN single point (15 atoms, 60 k-points): 8 s on 4 vCPUs (AMD EPYC).", "Our DFT code, HSE06 single point with band energies (15 atoms, 36 k-points, bands at 3 k-points): 51 s on 16 vCPUs (AMD EPYC).", "Our DFT code, r²SCAN single point with band energies (15 atoms, 108 k-points, bands at 4 k-points): 9 s on 4 vCPUs (AMD EPYC).", "Our DFT code, r²SCAN DFPT Γ-point phonons, permittivity and Born charges with their ground state (15 atoms, 60 k-points, further k-points of its own for the field's response): 31 s on 16 vCPUs (Intel Xeon).", "pydefect, finite-size charge corrections, 17 runs: 2 to 3 s each on 4 vCPUs, summing to 36 s.", "Its runs, timed or not, include those on the perfect crystal, and any on an element, but not those behind its hull of competing phases."]}}